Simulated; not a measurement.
{"formula": "La(OH)3", "space_group": "P6_3/m", "property": "Bader charges", "method": {"name": "r²SCAN, with Bader's analysis of the density", "program": "our DFT code", "known_error": "In our tests on over 100 crystals, our DFT code's and VASP's mean charges of an element differed by 0.01 e in the median, and by about 0.3 e at most, in perchlorates, where our DFT code's match a calculation with all the electrons."}, "notes": ["A Bader charge is not an oxidation state: in a salt it's usually smaller, and in an alloy it also counts how the atoms share the space.", "Our own script averages the atoms' charges, and gives any maximum of the density on a bond between two like atoms of a non-metal or metalloid to those atoms.", "The remaining notes are on the crystal's structure and ground state.", "The gap in r²SCAN is typically 20 to 30% too narrow, by our tests."], "values": {"mean_charges_e": {"La": 2.26, "O": -1.3, "H": 0.54}, "mean_basin_volumes_Å3": {"La": 17.4, "O": 14.7, "H": 3.3}}, "structure": {"cell": {"a": 6.552, "c": 3.841}, "sites": [["La", "2c", "1/3", "2/3", 0.25], ["O", "6h", 0.3913, 0.082, 0.25], ["H", "6h", 0.2762, 0.1324, 0.25]], "relaxed_in": "r²SCAN", "starting_structure": "a calculated one from the Materials Project"}, "ground_state": {"method": "r²SCAN", "program": "our DFT code", "energy_above_hull_meV_per_atom": 0, "magnetic_order": "none"}, "run_times": {"this_property": ["Our DFT code, r²SCAN single point with Bader charges (14 atoms, 360 k-points): 11 s on 4 vCPUs (AMD EPYC)."]}}